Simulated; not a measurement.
{"fragment": "AlH(CH3)2", "formula": "AlC2H7", "face": "CoAl(110)", "about": "Part of a network of reactions for the thermal atomic layer deposition of CoAl on itself. The slab was cut from the crystal at rev-vdW-DF2's lattice (a = 2.839 Å), and is 6.2 Å thick, with its lowest 50% of atoms held and Al and Co outermost. It's the face that NiAl and RhAl have lowest in rev-vdW-DF2, and its surface energy is 5% above that of CoAl's own lowest, (210), at the middle of the film's range of chemical potentials. In rev-vdW-DF2's tests of this slab with Cl, CO and an adatom, a finer k-mesh than the energies' moved an energy of adsorption by up to 0.02 eV (0.8%), a wider cell (where the site was the same) by 0.006 eV (0.3%), and more held layers by 0.04 eV (1.9%), where the percentages are of those energies' mean size. The clean slab has no moment in rev-vdW-DF2, but r²SCAN+rVV10 has a magnetic state that is 41 meV an atom lower, which isn't used.", "method": "Plane-wave PAW DFT. rev-vdW-DF2 made the structures and vibrations, from starts that learned potentials proposed, and r²SCAN+rVV10, optB88-vdW and RPBE are single points on those structures. optB88-vdW is close kin to rev-vdW-DF2, so their agreement shows little, and RPBE has no dispersion, so it binds large fragments too weakly. A star marks what is adsorbed. Each fragment is alone in its cell on a clean face, where a film that grows is crowded and rough. Energies are electronic, with no zero-point energy unless they say so. The slab is Al32Co32, with its lowest 32 atoms held, in a cell of 0.91 nm² by 22.5 Å, with a dipole correction. Its k-mesh is 2×2 shifted for structures and 3×3 shifted for energies, which are extrapolated from a Gaussian smearing of 0.2 eV. Each energy had a search for lower electronic states. rev-vdW-DF2's also tested for a magnet, and the other methods have spin only where it found one. Free molecules and solids were relaxed in rev-vdW-DF2 too, in cells and meshes of their own, and each method has one cutoff for them and the slab. Atoms count as bonded within 1.22 times the sum of their covalent radii plus 0.1 Å, and hollows of different stacking aren't told apart. Wavenumbers are with the slab held still, so by the reduced mass the stretch of a bond to one of its atoms is too low, by up to about half where that atom is much the lighter.", "search": "The learned potential PET-MAD relaxed 112 starts, which were made by bringing the free molecule down onto the face, and as that could put its centre on the slab, 48 more that were docked. It then tried 64 changes to the lowest. Another learned potential relaxed 144 more starts. DFT relaxed 3 of the proposed structures.", "known_errors": ["Against 9 binding energies of H, O and small molecules on Ru, Rh and Ir, derived from measurements, the mean absolute error was 0.33 eV (29% of the mean size) in rev-vdW-DF2, 0.49 (43%) in r²SCAN+rVV10, 0.33 (29%) in optB88-vdW and 0.29 (25%) in RPBE. In rev-vdW-DF2, all of them were too strong. RPBE's error is mostly that of NH₃ and two alkanes, which it binds too weakly or not at all. In rev-vdW-DF2, 7 differences between them of over 0.2 eV (0.61 on average) were 25% off, and 100% had the right sign. So rev-vdW-DF2 missed our pass mark (0.2 eV and 25%, with differences under 50% off and 85% right in sign). Trends between faces are barely tested. No measured case had a halogen, a precursor or a large ligand, or was on Mo or a compound.", "In all 26 whole reactions that were checked against tabulated enthalpies (of metal halides, carbonyls and RuO₄), all four methods put the way from the gaseous precursor to the film too far uphill, by a mean 1.6 to 1.9 eV a molecule (47% to 57% of the mean size). Their spread doesn't show this error, and how it's shared among the steps is unknown.", "A random 75 early fragments were searched again, about three times as hard and from another seed. In rev-vdW-DF2 that found a state over 0.1 eV lower (3% of a mean formation energy) in 6 of them, by at most 0.8 eV. The larger ones among them had had about 50 to 65 starts on PET-MAD, where later ones have 112."], "first_starts_that_became_something_else_on_PET-MAD": {"Al(CH3)2* + H*": 21, "AlH(CH3)* + CH3*": 14, "Al(CH3)* + CH3* + H*": 2}, "adsorption_energy_eV": {"reaction": "AlH(CH3)2(g) → AlH(CH3)2*", "rev-vdW-DF2": -2.56, "r²SCAN+rVV10": -2.85, "optB88-vdW": -2.49, "RPBE": -1.82, "range": "1.03 eV, 42% of their mean size (0.36 eV without RPBE)", "signs": "agree"}, "formation_energy_eV": {"reaction": "Al(solid) + 2 CH4(g) → AlH(CH3)2* + 0.5 H2(g)", "rev-vdW-DF2": -0.77, "r²SCAN+rVV10": -0.9, "optB88-vdW": -0.88, "RPBE": 0.0, "range": "0.90 eV, 141% of their mean size (0.13 eV without RPBE)", "signs": "too near zero to tell"}, "desorption": {"about": "Whole, by detailed balance with an ideal gas, assuming that every collision sticks with no barrier, on 15 sites a nm². It may react sooner. The adsorbate's atoms vibrate harmonically on a rigid slab, with imaginary modes and those under 50 cm⁻¹ raised to that, which understates the entropy of what is loosely bound.", "°C": [200, 300, 400], "rev-vdW-DF2_zero_point_change_on_adsorbing_eV": 0.02, "free_energy_of_adsorption_at_10_Pa_eV": {"rev-vdW-DF2": [-1.29, -1.04, -0.79], "r²SCAN+rVV10": [-1.59, -1.33, -1.08], "optB88-vdW": [-1.22, -0.97, -0.72], "RPBE": [-0.55, -0.3, -0.05]}, "log10_rate_constant_per_s": {"rev-vdW-DF2": [-9.7, -5.1, -1.9], "r²SCAN+rVV10": [-12.9, -7.7, -4.2], "optB88-vdW": [-9.0, -4.5, -1.4], "RPBE": [-1.8, 1.4, 3.6], "range": [11.1, 9.1, 7.8], "range_without_RPBE": [3.9, 3.2, 2.8]}}, "in_rev-vdW-DF2": {"bonded": "Al to 2 Al and 2 Co; H to 1 Co", "bonds_to_the_slab_Å": {"Al1–Co(s)": [2.54, 2.58], "Al1–Al(s)": [2.88, 2.88], "H10–Co(s)": [1.53]}, "own_bonds_Å": {"Al1–C2": 1.99, "Al1–C6": 1.99, "Al1–H10": 1.98}, "bader_charge_e": 0.19, "bader_charges_e": {"Al1": 2.04, "C2": -0.71, "C6": -0.71}, "work_function_eV": {"clean": 5.0, "with_it": 4.99}, "d_band_centre_of_the_bonded_atoms_when_clean_eV": -0.72, "largest_move_of_a_slab_atom_Å": 0.12, "wavenumbers_cm-1": "52 70 72 92 107 148 156 157 222 256 550 555 580 612 632 667 704 1164 1172 1380 1382 1387 1395 1762 2901 2907 2975 2976 2984 2985", "poses_and_their_eV_above_it_on_the_structures_mesh": [["Al to 2 Al and 2 Co; H to 1 Co", 0.0], ["Al to 2 Al and 1 Co; H to 1 Co", 0.43]], "structure_Å": "Al1 0.00 0.00 2.00; C2 -1.40 0.86 3.12; H3 -0.89 1.42 3.92; H4 -2.11 1.56 2.63; H5 -2.01 0.07 3.60; C6 1.28 -1.03 3.11; H7 0.74 -1.86 3.60; H8 2.17 -1.46 2.63; H9 1.64 -0.36 3.91; H10 1.09 1.54 1.38; Al(s) -1.67 1.17 -0.04; Al(s) 1.66 -1.18 -0.04; Co(s) 0.83 1.18 -0.09; Co(s) -0.81 -1.15 -0.16"}, "doubts": ["Some of these results are doubtful; see the notes after them."], "notes_on_the_results": {"doubts": ["In DFT 1 of its 3 starts didn't stay whole, and the lowest of those became Al(CH3)* + CH3* + H*, so this minimum may be a high and short-lived one, whose energy is no guide to how strongly the face binds it."]}, "run_times": ["a search for a fragment's poses with the learned potential PET-MAD (74 atoms): 850 s on 16 vCPUs (AMD EPYC).", "relaxations with a learned potential, and not DFT (74 atoms): 29 s on one shared H100.", "rev-vdW-DF2 relaxation of a slab, 4 runs (64 to 74 atoms): 17 to 325 s each on 16 vCPUs (AMD EPYC).", "rev-vdW-DF2 single point on a slab, with a search for lower electronic states, 3 runs (64 to 74 atoms): 11 to 300 s each on 16 vCPUs (AMD EPYC).", "r²SCAN+rVV10 single point on a slab, with a search for lower electronic states, 2 runs (64 to 74 atoms): 62 to 149 s each on 16 vCPUs (AMD EPYC).", "optB88-vdW single point on a slab, with a search for lower electronic states, 2 runs (64 to 74 atoms): 23 to 44 s each on 16 vCPUs (AMD EPYC).", "RPBE single point on a slab, with a search for lower electronic states, 2 runs (64 to 74 atoms): 15 to 31 s each on 16 vCPUs (AMD EPYC, Intel Xeon).", "rev-vdW-DF2 force constants of an adsorbate by finite differences in the DFT code, 2 runs (74 atoms): 360 to 361 s each on 16 vCPUs (AMD EPYC)."]}